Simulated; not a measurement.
{"formula": "Y2Co2In", "space_group": "Immm", "property": "optical response and colour of a metal", "method": {"name": "r²SCAN", "program": "dft", "known_error": "In our tests on 21 metals, its reflectance near 633 nm missed the measured one by 4 percentage points in the median, but by 19 to 28 in copper, TiN and AuAl₂, and in an earlier test by 38 in VN."}, "notes": ["The spectrum is that of independent particles, without local fields or spin–orbit coupling. The free electrons' damping isn't calculated, but taken as 0.1 eV. The transitions between bands are smeared by 0.1 eV, and their lifetimes, which would smooth peaks and dips, are left out.", "A reflectance is a flat surface's at normal incidence, and the colour is that of its mirror reflection in daylight. They and ε are means over polarisations. The film is free-standing and has that mean ε, and the sunlight is AM1.5G. The sphere is far smaller than the wavelength, and a value for a range is a mean over photon energy.", "These are the figures of the magnetic order that is given, and can change much with that order. The plasma energy and colour can be far off if the moments are false.", "The lowest plasmon is taken as the first energy at which ε₁ rises through zero with an ε₂ under 2, or under 5 if that zero is sharp. The strongest peak of energy loss can lie far higher. Over 8 eV ε₁ often grazes zero, so the plasmon can be many eV wide, and another zero could have counted. Its energy hasn't been tested against measurement.", "The remaining notes are on the crystal's structure and ground state.", "r²SCAN puts the magnetic metals Cr, Fe and Co too low in energy beside many of their compounds, so one that has been made can seem unstable, most of all where that element is among its competing phases.", "r²SCAN can give a metal moments that are too large, or that the real one lacks, and can choose the wrong order."], "caution": "The crystal's structure or ground state is in some doubt; see the notes after the results.", "structure": {"cell": {"a": 4.278, "b": 5.71, "c": 8.437}, "sites": [["Y", "4i", 0, 0, 0.2953], ["Co", "4g", 0, 0.3072, 0], ["In", "2b", 0, 0.5, 0.5]], "relaxed_in": "r²SCAN", "starting_structure": "a guess, made by putting other elements into another crystal's structure, and relaxing or resizing it with learned potentials"}, "values": {"unscreened_plasma_energy_of_free_electrons_eV": 3.32, "least_unscreened_plasma_energy_over_polarisations_eV": 3.07, "polarisation_of_plasmon_and_onset": "along a", "lowest_plasmon_eV": 13.2, "interband_onset_eV": null, "reflectance_percent": {"450 nm": 54, "550 nm": 52, "633 nm": 54, "650 nm": 55}, "permittivity_at_633_nm": {"ε1": -1.8, "ε2": 18}, "interband_ε2": {"0.5 eV": 43, "0.75 eV": 44, "1 eV": 43, "1.25 eV": 28, "1.5 eV": 23, "2 eV": 17, "3 eV": 11, "5 eV": 6.7}, "plasmonic_quality_−ε1/ε2_at_633_nm": 0.1, "colour_CIELAB": {"L*": 77, "a*": 1, "b*": -1, "C*": 2}, "sunlight_absorbed_by_an_opaque_piece_percent": 43, "daylight_through_a_10_nm_film_percent": 26, "width_of_hyperbolic_range_eV": 0.0, "absorption_of_a_small_sphere_in_water_um2_per_um3": {"400 to 700 nm": 18, "700 to 1350 nm": 5.4}, "mean_interband_ε2_from_800_to_2500_nm": 36}, "ground_state": {"method": "r²SCAN", "program": "dft", "energy_above_hull_meV_per_atom": 98, "magnetic_order": "ferromagnetic", "kind_of_order_is_decided_in_this_method": false}, "notes_on_the_results": {"notes": ["The free electrons' plasma energy is 3.32 eV (3.7 along a, 3.1 along b and 3.2 along c). The plasmon is given for light polarised along a, where the crystal conducts best. That polarisation's ε₁ first rises through zero at 0.68 eV, but with an ε₂ of 47 that is too damped to count as a plasmon. The lowest zero that is sharp, or has little loss, is the plasmon at 13.20 eV.", "For light polarised along a, the ε₂ of the transitions between bands is already over 1 at 0.3 eV, the lowest energy that is looked at, so no onset is given. A clear window, in which it stays under 1 just above the plasmon, is looked for only where the plasmon lies under 5 eV.", "The absorption of a small sphere of it in water has no strong, clear peak between 0.5 and 5 eV, but rises to 74 μm² per μm³ by 5 eV. The sphere's plasmon needs ε₁ near −3.5 and a small ε₂.", "From 4.05 eV to 4.90 eV, ε₁ is negative for one polarisation and positive for another, and that is the widest of several such stretches. But to count as hyperbolic it has to be larger in size than ε₂ in both, and no such range is 0.05 eV wide. Within that stretch it comes nearest at 4.36 eV, where ε is 1.4 + 7.0i along a, −1.9 + 6.6i along b and −0.99 + 7.7i along c.", "The remaining notes are on the crystal's structure and ground state.", "Another structure of this formula, one built by analogy with a form of Y₂Ni₂In, in space group Cmmm, lies 85 meV per atom below the crystal.", "The magnetic order is undecided, since the lowest states are too close to rank with confidence."]}, "run_times": {"this_property": ["r²SCAN single point with independent-particle optics (5 atoms, 1,024 k-points, 88 bands, k·p interpolation between the k-points, spin-polarised): 3.5 min on 4 vCPUs (Intel Xeon)."]}}